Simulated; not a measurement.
{"formula": "Rb2PdCl4", "space_group": "P4/mmm", "property": "electric field gradients and quadrupole couplings", "method": {"name": "r²SCAN+rVV10", "program": "dft", "known_error": "In our tests on 74 crystals, 83 quadrupole couplings of various elements lay typically 10% from the measured ones, and within 25% four times in five, though small ones can be far off."}, "notes": ["The gradients are for atoms at rest. Vzz is the tensor's principal value of largest size. A coupling is the size of eQVzz/h, for the isotope's tabulated quadrupole moment Q (Stone, IAEA, INDC(NDS)-0833, 2021).", "The remaining notes are on the crystal's structure and ground state.", "In our tests on compounds of Rh, Ir, Pd, Pt or Au with oxygen or a halogen, the gap in r²SCAN+rVV10 was typically 30 to 50% narrower than HSE06's, which may itself be too wide."], "values": {"sites": {"Rb": {"Vzz_1e21_V_per_m2": 1.61, "asymmetry": 0.6, "isotope": "87Rb", "quadrupole_coupling_size_MHz": 5.18, "highest_NQR_line_MHz": 2.74}, "Pd": {"Vzz_1e21_V_per_m2": null}, "Cl": {"Vzz_1e21_V_per_m2": 17.8, "asymmetry": 0.15, "Vzz_axis": "at right angles to c (towards a neighbouring Pd)", "isotope": "35Cl", "quadrupole_coupling_size_MHz": 35.1, "highest_NQR_line_MHz": 17.6}}}, "structure": {"cell": {"a": 7.179, "c": 4.258}, "sites": [["Rb", "2e", 0, 0.5, 0.5], ["Pd", "1a", 0, 0, 0], ["Cl", "4j", 0.2284, 0.2284, 0]], "relaxed_in": "r²SCAN+rVV10", "starting_structure": "a calculated one from the Materials Project"}, "ground_state": {"method": "r²SCAN+rVV10", "program": "dft", "energy_above_hull_meV_per_atom": 0, "magnetic_order": "none"}, "notes_on_the_results": {"notes": ["In 10²¹ V/m², Vzz comes out as −18.4 (asymmetry 0.00) at Pd. That isn't given as a value, since it's what is left of large parts that cancel, on which our codes have disagreed.", "Among the atoms of Cl, Vzz lies along 2 different directions.", "By Löwdin's projections, Cl's p orbital along the axis of Vzz holds 1.65 electrons, and the two across it 1.96 each on average. These counts move charge from anions to cations, so they compare only between sites with like neighbours, and to about 0.03 electron. In our tests such counts followed large changes of a gradient, but not always those of about 10%."]}, "run_times": {"this_property": ["r²SCAN+rVV10 single point with electric field gradients (7 atoms, 180 k-points): 13 s on 4 vCPUs (Intel Xeon).", "r²SCAN+rVV10 single point (7 atoms, 180 k-points): 15 s on 4 vCPUs (Intel Xeon).", "Together these used 1.9 vCPU-minutes."]}}